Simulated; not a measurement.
{"formula": "AcScF6", "space_group": "R-3", "property": "point defect", "of": {"defect": "Sc on Ac's site"}, "method": {"name": "r²SCAN supercell at one k-point, searched from several starting structures in PBEsol, corrected for its size, and set against HSE06's band edges", "program": "VASP 6.6.1, with our DFT code for the band edges and the permittivity, and pydefect 0.10.1 for the correction", "known_error": "This sort of defect wasn't checked systematically, but donors' levels deeper than 0.1 eV were 0.4 eV from measured ones on average, and anion vacancies' 0.6 eV; formation energies were 0.5 eV off for Schottky and Frenkel pairs, nearly all in halides, and a like calculation of neutral oxygen vacancies was 0.8 eV off."}, "notes": ["Charges from +2 to −4 were calculated, in a supercell of 48 atoms whose images lie 10.6 Å apart. There, at one mean-value k-point, away from Γ, VASP relaxed 19 defect structures with PBEsol, and then, with r²SCAN, the best at each charge that the defect held. A relaxation stops, often at its first step in the second functional, once it is predicted to gain under 4 meV more in the first or 8 meV in the second, and that gain is counted. One that runs out of steps may have up to 50 meV left. The size correction (after Kumagai and Oba) uses a static permittivity of 6.7 to 7.2 by axis.", "The band edges are HSE06's, by our DFT code, 9.0 eV apart. Aligned by the mean electrostatic potential, HSE06's valence-band top lies 1.04 eV below r²SCAN's, and its conduction-band bottom 0.19 eV above r²SCAN's, whose gap is 7.80 eV with the supercell's settings. These values leave out spin–orbit coupling, which narrows the ground state's gap by 0.09 eV. Unless it is said below, a deep level stays put while those edges move, so its depth changes by that edge's shift.", "An electron that might trap itself beside it wasn't sought. Only the nearest neighbours are listed, so longer bonds may be left out.", "The remaining notes are on the crystal's structure and ground state.", "The gap of a halide in r²SCAN is typically 25 to 35% too narrow, by our tests."], "caution": "Some of these results are doubtful; see the notes after them.", "structure": {"cell": {"a": 6.074, "c": 15.434}, "sites": [["Sc", "3a", 0, 0, 0], ["Ac", "3b", 0, 0, 0.5], ["F", "18f", 0.0327, 0.4415, 0.7424]], "relaxed_in": "r²SCAN", "starting_structure": "a calculated one from the Alexandria database"}, "values": {"stable_charges": null, "transition_levels": null, "formation_energy_with_fermi_level_at_valence_band_top_eV": null, "formation_energy_with_fermi_level_in_mid_gap_eV": null}, "ground_state": {"method": "r²SCAN", "program": "our DFT code", "energy_above_hull_meV_per_atom": 115, "magnetic_order": "none"}, "notes_on_the_results": {"notes": ["The defect's levels aren't settled, since at a charge of +2, 0, −3 and −4 the whole cell rearranged. Started from the same rearrangement, the perfect supercell gains nothing that matters in PBEsol, so the rearrangement is the defect's own, and reaches too far for this cell.", "The study goes on without counting those runs of the defect, so none of the numbers below is settled. That leaves no calculated state at a charge of +2, 0, −3 and −4, though one there may be stable. It may lie far lower, so any formation energy below may be far too high, and any charge beyond those that were calculated is a guess. As the Fermi level rises through the gap, the defect's charge goes from 0 to −1. (0/−1) isn't settled: at a charge of 0, a state that holds its hole may be missing. It isn't known whether the defect can turn positive.", "At a charge of −1, with one unpaired electron and 43% of the atoms' spin on one Sc, it has 6 F at 2.11 to 2.13 Å, where Ac had 6 F at 2.42 Å.", "Formation energy, not settled: 3.73 eV with the Fermi level in mid-gap (8.00 eV or less at the valence-band top and −0.79 eV at the conduction-band bottom), under the conditions of growth that favour the defect most, with chemical potentials, counted from the elements at 0 K, of 0.00 eV for Sc and −1.28 eV for Ac, in equilibrium with solid AcF₃ (structure by analogy) and solid ScF₃ from the Materials Project. Where the energy is below zero, the defect would form until it had moved the Fermi level. These energies put the crystal 115 meV per atom above its competing phases of other formulas, so it is taken as level with them, which narrows the chemical potentials' range or fixes them.", "At a charge of +2, 0, −2, −3 and −4 at least one starting structure didn't settle, or rearranged the whole cell, and is left out. Where Sc has a partly filled d or f shell, its levels are less sure, since r²SCAN misplaces such a shell.", "These further numbers aren't settled. States at a charge of +2, 0, −3 and −4 aren't counted, since the whole cell rearranged. If they are counted, then by r²SCAN's own states, at +2, 0, −1, −2, −3 and −4, (+2/0) lies 0.50 eV above the valence-band top, (0/−1) lies 0.41 eV below the conduction-band bottom, the uncounted state at a charge of −3 misses being stable by 0.02 eV and the uncounted state at a charge of −4 misses being stable by 0.70 eV. The formation energy in mid-gap is then −0.38 eV, under the conditions of growth that favour the defect most."]}, "run_times": {"this_property": ["Our DFT code, r²SCAN single point (8 atoms, 4×4×4 k-mesh): 4 s on 4 vCPUs (AMD EPYC).", "Our DFT code, HSE06 single point with band energies (8 atoms, 3×3×3 k-mesh, bands at 4 k-points): 77 s on 16 vCPUs (Intel Xeon).", "Our DFT code, r²SCAN single point with band energies (8 atoms, 5×5×5 k-mesh, bands at 4 k-points): 10 s on 4 vCPUs (AMD EPYC).", "Our DFT code, r²SCAN DFPT Γ-point phonons, permittivity and Born charges with their ground state (8 atoms, 4×4×4 k-mesh): 92 s on 16 vCPUs (Intel Xeon).", "pydefect, finite-size charge corrections, 20 runs: 2 to 3 s each on 4 vCPUs, summing to 44 s.", "Its runs, timed or not, include those on the perfect crystal, and any on an element, but not those behind its hull of competing phases."]}}